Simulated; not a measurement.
{"formula": "TaCoIrZn", "space_group": "F-43m", "property": "magnetic ground state among collinear orders", "method": {"name": "r²SCAN", "program": "dft", "known_error": "On metals of V to Ni other than oxides and halides in our tests, it told rightly whether a magnet has a net moment or is an antiferromagnet in 82 of 96, made strong magnets' net moments 14% too large on average, and gave moments to 13 of 22 that have no magnetic order. Its competing phases and elements may have used any of our builds. Put on one zero, their energies agreed within 0.13 meV per atom in nine of ten, but about one magnetic run in fifty ended in another state."}, "notes": ["The moments are spins alone, and a site's is that within a sphere whose radius is about 0.4 of its atom's shortest bond.", "The values with spin–orbit coupling rest on a further run, with no atom moved and the spins started along c. All the others leave it out.", "Plain r²SCAN's moments in the antiferromagnetic metals that we tested were about right where the measured ones are large, but 1 to 2 μB too high where those are about 2 μB or less. Plain r²SCAN also gives moments, small or large, to many metals that have no magnetic order."], "caution": "Some of these results are doubtful; see the notes after them.", "structure": {"cell": {"a": 6.087}, "sites": [["Ta", "4a", 0, 0, 0], ["Co", "4c", 0.25, 0.25, 0.25], ["Ir", "4d", 0.75, 0.75, 0.75], ["Zn", "4b", 0.5, 0.5, 0.5]], "relaxed_in": "r²SCAN", "starting_structure": "a calculated one from the Alexandria database"}, "values": {"magnetic_order": "antiferromagnetic", "kind_of_order_is_decided_in_this_method": true, "net_moment_μB_per_formula_unit": 0.0, "site_moments_μB": {"Co": [1.52, -1.52], "Ir": [0.11, -0.11]}, "with_spin_orbit": {"sizes_of_spin_moments_μB": {"Co": 1.52}}, "without_it_on_the_same_k_points": {"sizes_of_spin_moments_μB": {"Co": 1.52}}, "list_of_orders": [{"order": "the ground state's order (spins opposed in 2/3 of the Co–Co pairs at 4.30 Å)", "energy_meV_per_magnetic_atom": -56}, {"order": "parallel spins", "energy_meV_per_magnetic_atom": 0}, {"order": "spins opposed in half of the Co–Co pairs at 4.30 Å", "energy_meV_per_magnetic_atom": 207}]}, "ground_state": {"method": "r²SCAN", "program": "dft", "energy_above_hull_meV_per_atom": 0}, "notes_on_the_results": {"notes": ["By their coarse meshes of k-points, the list's energies can be several meV off.", "The crystal's relaxation moved far from the starting structure.", "The crystal's relaxation began in space group I-4m2 with 4 atoms in the primitive cell, and ended within 0.03 Å of the higher symmetry of space group F-43m.", "Spins are opposed in 2/3 of the Co–Co pairs at 4.30 Å and in none at 6.08 Å. The spins form alternating (010) layers, 3.1 Å apart. Only some starts reach its moments, and DFT often gives such a metal moments that the real one lacks, so this one's may not be real.", "This is the lowest state found from 15 collinear starts. The list's distances and energies, per Co, are from rougher runs with fewer k-points, on one structure close to the final one. With the two compared states relaxed and with the full k-points, this state lies 51 meV per Co below parallel spins.", "Parallel spins gain 207 meV per Co over the state without moments, to which they first led, when they are relaxed from the opposed order's symmetrised structure and larger moments. The comparison of the orders is with that state."]}}